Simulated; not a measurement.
{"formula": "Sc2AuAl3", "space_group": "Pmm2", "property": "plasma frequency and Fermi velocity", "method": {"name": "r²SCAN", "program": "The DFT code and BoltzTraP2 26.3.1", "known_error": "In our tests on 28 metals, its plasma frequencies missed the measured ones by 13% in the median and were mostly too high, most of all in the magnets Fe and FeSn, at 1.7 and 2.6 times the measured."}, "notes": ["BoltzTraP2 interpolated the bands from 312 irreducible k-points. The sums over the Fermi surface are at 300 K, without spin–orbit coupling. The plasma frequency is Drude's, unscreened. All electrons are taken to have one mean free path λ, which isn't calculated. Correlations that make electrons heavier are left out."], "values": {"plasma_frequency_eV": 4.11, "rms_fermi_velocity_1e5_m_per_s": 4.53, "resistivity_times_mean_free_path_1e-16_ohm_m2": 14.7, "lowest_plasma_frequency_eV": 3.3, "highest_plasma_frequency_eV": 5.03, "resistivity_times_mean_free_path_along_best_axis_1e-16_ohm_m2": 10.8, "resistivity_times_mean_free_path_along_worst_axis_1e-16_ohm_m2": 23.8}, "structure": {"cell": {"a": 3.23, "b": 4.445, "c": 7.694}, "sites": [["Sc", "1a", 0, 0, 0], ["Sc", "1b", 0, 0.5, 0.4937], ["Au", "1c", 0.5, 0, 0.664], ["Al", "1c", 0.5, 0, 0.3325], ["Al", "1d", 0.5, 0.5, 0.1624], ["Al", "1d", 0.5, 0.5, 0.8275]], "relaxed_in": "r²SCAN", "starting_structure": "a calculated one, made by putting other elements into a structure from the Materials Project or the Crystallography Open Database and relaxing it with the learned potential PET-OMat"}, "ground_state": {"method": "r²SCAN", "program": "dft", "energy_above_hull_meV_per_atom": 43, "magnetic_order": "none"}, "notes_on_the_results": {"notes": ["The plasma frequency is 5.03 eV along a, 3.82 along b and 3.30 along c, with a root mean square of 4.11. On their own k-mesh, these sums have 0.58 states per eV and atom at the Fermi level.", "The resistivity times λ is 10.8 × 10⁻¹⁶ Ω m² along a, 14.3 along b and 23.8 along c, with a harmonic mean of 14.7.", "The remaining notes are on the crystal's structure and ground state.", "Another structure of this formula, one from Alexandria in space group P6_3/mmc, lies 22 meV per atom below the crystal."]}, "run_times": {"this_property": ["r²SCAN single point with band energies (6 atoms, 392 k-points, bands at 130 k-points): 13 s on 4 vCPUs (Intel Xeon).", "r²SCAN single point with band energies, 2 runs (6 atoms, 392 k-points): 7 s (bands at 320 k-points) and 12 s (bands at 312 k-points) on 16 vCPUs (Intel Xeon).", "BoltzTraP2, band interpolation and Boltzmann transport, 2 runs (6 atoms, 4 bands): 6 s (312 irreducible k-points) and 8 s (130 irreducible k-points) on 4 vCPUs (Intel Xeon).", "Together these used 6.9 vCPU-minutes."]}}